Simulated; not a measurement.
{"formula": "NaAuSn", "space_group": "Pnma", "property": "Mössbauer parameters", "of": {"nucleus": "119Sn"}, "method": {"name": "r²SCAN", "program": "dft", "known_error": "In our tests its isomer shifts missed 27 measured ones by 0.12 mm/s on average, and its splittings were typically a quarter off, and too large for tin(II)."}, "notes": ["The parameters are for atoms at rest. Velocities are for the γ ray of 23.87 keV. The splitting has the sign of eQVzz, for the excited level's tabulated quadrupole moment Q of −132 mb (Stone, IAEA, INDC(NDS)-0833, 2021).", "The isomer shift is against CaSnO₃ or SnO₂, from the density at the nucleus by a straight line that is fitted to the measured shifts of 27 sites. How well it ranks similar crystals hasn't been tested.", "Spin–orbit coupling is left out, which can move the gradients at and beside Au and Sn. In our tests it moved some heavy elements' by next to nothing, and Bi's in Bi₂Se₃ by over half."], "caution": "The crystal's structure or ground state is in some doubt; see the notes after the results.", "values": {"sites": {"Sn": {"isomer_shift_mm_per_s": 2.11, "quadrupole_splitting_mm_per_s": 0.79, "Vzz_1e21_V_per_m2": -8.83, "asymmetry": 0.71, "Vzz_axis": "at 33° to its shortest bond (to Au)"}}}, "structure": {"cell": {"a": 7.513, "b": 4.601, "c": 8.099}, "sites": [["Na", "4c", 0.0155, 0.25, 0.1741], ["Au", "4c", 0.2939, 0.25, 0.8779], ["Sn", "4c", 0.1627, 0.25, 0.5639]], "relaxed_in": "r²SCAN", "starting_structure": "a measured one from the Crystallography Open Database"}, "ground_state": {"method": "r²SCAN", "program": "dft", "energy_above_hull_meV_per_atom": 0, "magnetic_order": "none"}, "notes_on_the_results": {"notes": ["By Löwdin's projections, Sn's valence shell holds 1.65 s and 3.07 p electrons, of which the p orbital along the axis of Vzz holds 1.13 electrons, and the two across it 0.97 each on average. These counts move charge from anions to cations, so they compare only between sites with like neighbours, and to about 0.03 electron. In our tests an imbalance of under 0.2 electron followed the gradient poorly. In a few test crystals an s electron was worth about +3.6 mm/s of shift, and a p electron −0.4.", "The remaining notes are on the crystal's structure and ground state.", "Learned potentials relaxed some other structures of this formula and put them higher, and DFT didn't calculate them, so one may still be lower."]}, "run_times": {"this_property": ["r²SCAN single point with electric field gradients, 2 runs (12 atoms): 11 s (320 k-points) and 18 s (672 k-points) on 16 vCPUs (AMD EPYC).", "r²SCAN single point (12 atoms, 320 k-points): 18 s on 16 vCPUs (AMD EPYC).", "Together these used 13 vCPU-minutes."]}}